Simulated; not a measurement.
{"material": "A free film of polar orthorhombic (Pca2₁) ZrO2 with (001) faces, 6 layers of cations thick, at its crystal's own lattice, with 1 × (HF taken up) on each face of the cell", "series": ["A free film of polar orthorhombic (Pca2₁) ZrO2 with (001) faces, 6 layers of cations thick, at its crystal's own lattice, with both faces ended alike. What changes is the ending.", "A free film of a compound in the phase polar orthorhombic (Pca2₁) with (001) faces, 6 layers of cations thick, at its crystal's own lattice, with 1 × (HF taken up) on each face of the cell. What changes is the compound.", "A free film of ZrO2 with faces that come from the fluorite cube's {100}, 6 layers of cations thick, at its crystal's own lattice, with 1 × (HF taken up) on each face of the cell. What changes is the phase and its face.", "A free film of polar orthorhombic (Pca2₁) ZrO2 with (001) faces, 6 layers of cations thick, at its crystal's own lattice, with n × (HF taken up) on each face of the cell. What changes is the number n."], "method": "Plane-wave PAW DFT in VASP 6.6.1, with static nuclei and a 600 eV cutoff, on a neutral periodic film of Zr12O24H2F2 with 14 Å of vacuum and a dipole correction. It was cut from the crystal's r²SCAN+rVV10 structure (indexed on a cell of 5.273, 5.062 and 5.085 Å at 90.0°, 90.0° and 90.0°), with a face of 5.062 × 5.273 Å at 90.0°. Energies are on a 2×2 k-mesh that is shifted off Γ. Levels are on a 2×2 one with Γ, which can miss a band's edge, and so are HSE06's energies, as differences from r²SCAN+rVV10's. One-shot HSE06 is HSE06's energy and levels on r²SCAN+rVV10's orbitals, without self-consistency. There is no vibrational energy, substrate or electrode. The learned potential PET-MAD, with an electrostatic term of ours, relaxed 853 arrangements of a face on 1 cut of the crystal, with the inside held, and then 90 whole films. It also relaxed 3 starts made from the forms that like films take at another thickness or strain, in a smaller cell or in a like compound. With steps from PET-MAD, r²SCAN+rVV10 relaxed 6 structures, and this is the lowest. The others ended +0.61, +0.67, +0.67, +0.74 and +1.54 eV from it. One that only DFT keeps may have little or no barrier against leaving its phase. No larger cell was searched, and no other phase unless this film or a like one fell into it. Every atom was free, with no symmetry. The other functionals' values are single points on that structure and on its crystal's. By our own marks, a film keeps its phase if at most a twentieth of its middle layers' bonds break, as few are new, and as vectors they lie within 0.35 Å of the crystal's on average. A bond that moves by over 1.2 Å counts as broken.", "known_errors": ["We have no measured energy for this sort of ending.", "The crystals' ionisation energies in HSE06, one-shot or self-consistent, against 9 from photoemission on oxides and GaN: 7% off on average (our mark is 10%), and 3 are too large in size; the changes between them are 71% off (mark 50%), and 24 of 27 go the right way. This missed our marks.", "A search with twice the effort, from another seed, found a lower form, by over 0.02 J/m², in 3 of 34 films with an ending or moved ions that keep their phase. The largest gain was 0.09 J/m², or 8% of their mean surface energy.", "The records give the forms so found, but a film with no such start may have missed as much.", "With hydrogen on the faces, the levels depend on which of several nearly tied arrangements is lowest. In 33 of our first 94 watered films with several forms, those within 0.1 eV of each other differed by over 0.5 eV in the vacuum's step, and by up to 1.9 eV, or 30% of an ionisation energy.", "In PBEsol, Quantum ESPRESSO's energies for each area differ from VASP's by 1.1% on average, in 82 of our bare films.", "On average over the 319 of our bare ZrO2 films that had both, one-shot HSE06 differs from self-consistent HSE06 by 0.2% in the energy for each area, +0.05 eV (+0.6%) in the ionisation energy and +0.12 eV (+2.4%) in the gap."], "doubts": ["Some of these results are doubtful; see the notes after them."], "thickness_at_the_crystal's_density_nm": 1.53, "r²SCAN+rVV10_phase": "Of the 42 bonds that its middle has as cut, it has broken 6, and it has made 4 new. As vectors they lie 0.76 Å from the crystal's. The coordination there is 6.7. So it has left its phase, as it was cut. Of the compound's crystals that we calculated, each turned and strained to fit, the nearest to its middle is monoclinic (P2₁/c), with the atoms a root-mean-square 0.15 Å off, and the next is non-polar orthorhombic (Pbcn), at 0.31 Å. That is no close fit.", "energies": {"about": "The film's energy over that of its crystal and the gases, for the area of its two faces, so it's their mean. The cell takes up 2 HF, as free molecules at 0 K.", "excess_energy_J_per_m2": {"r²SCAN+rVV10": 0.24, "r²SCAN": 0.022, "PBEsol": 0.039, "LDA": 0.087, "one-shot HSE06": -0.021, "HSE06": -0.025, "spread_as_percent_of_the_main_value": 110}, "the_compound's_usual_phase": "monoclinic (P2₁/c)", "the_film's_energy_over_that_phase's_crystal_and_the_gases_meV_per_cation": {"r²SCAN+rVV10": 101.3, "r²SCAN": 56.1, "PBEsol": 63.1, "LDA": 64.4, "one-shot HSE06": 56.7, "HSE06": 55.8}, "its_own_crystal's_part_of_that_meV_per_cation": {"r²SCAN+rVV10": 34.8, "r²SCAN": 50.0, "PBEsol": 52.3, "LDA": 40.1, "one-shot HSE06": 62.4, "HSE06": 62.7}, "coverage": "3.75 × (HF taken up) per nm²", "energy_of_the_change_from_the_bare_film_eV": {"for": "each (HF taken up)", "r²SCAN+rVV10": -2.47, "r²SCAN": -2.339, "PBEsol": -2.223, "LDA": -2.682, "one-shot HSE06": -2.161, "HSE06": -2.167, "methods_agree_on_the_sign": "yes"}}, "r²SCAN+rVV10_stress": {"about": "The film's stress beyond its crystal's, as the mean of its two faces. It's positive where a face would shrink, and x is along the cell's first axis.", "excess_stress_N_per_m": {"xx": -2.87, "yy": 4.28, "xy": -1.43}}, "r²SCAN+rVV10_polarisation": {"the_crystal's_bound_charge_by_formal_charges": "0.91 e on each face of the cell (55 μC/cm²), positive on the bottom"}, "levels_eV": {"the_top's_vacuum_over_the_bottom's": {"r²SCAN+rVV10": 0.2, "r²SCAN": 0.2, "PBEsol": 0.19, "LDA": 0.19, "HSE06": 0.22}, "about_the_edges": "Against the vacuum beside each face. The film's own edges are its last filled and first empty levels, wherever in the film they lie.", "the_film's_own_edges": {"r²SCAN+rVV10": {"top": {"ionisation_energy": 7.76, "electron_affinity": 3.42}, "bottom": {"ionisation_energy": 7.55, "electron_affinity": 3.21}, "gap": 4.34}, "one-shot HSE06": {"top": {"ionisation_energy": 8.5, "electron_affinity": 2.95}, "bottom": {"ionisation_energy": 8.3, "electron_affinity": 2.75}, "gap": 5.55}, "HSE06": {"top": {"ionisation_energy": 8.5, "electron_affinity": 3.05}, "bottom": {"ionisation_energy": 8.28, "electron_affinity": 2.83}, "gap": 5.45}}, "a_triplet's_energy_over_this_state_in_r²SCAN+rVV10": "about 4.6. "}, "r²SCAN+rVV10_structure": {"about": "Coordinations are Hoppe's effective ones, with their weighted bond lengths. An anion's charge is Bader's, with its hydrogens'. A face's anions are those down to 1.2 Å under its outer layer of cations.", "space_group_within_0.05_A": "P1", "its_cut_leaves_two_like_faces": false, "the_crystal": {"coordination": 6.8, "bond_A": 2.148, "bader_charge_e": 2.68, "anions": ["4 O on 3 cations at 2.12 Å, -1.33 e", "4 O on 4 cations at 2.19 Å, -1.35 e"]}, "layers_of_cations_from_the_top": {"coordination": [6.1, 6.6, 6.7, 6.7, 6.7, 5.9], "bond_A": [2.112, 2.138, 2.141, 2.141, 2.14, 2.107], "bader_charge_e": [2.67, 2.68, 2.68, 2.68, 2.67, 2.68]}, "spacings_between_them_A": [2.651, 2.647, 2.648, 2.649, 2.646], "their_changes_from_the_crystal's_percent": [4.3, 4.1, 4.1, 4.2, 4.1], "each_face's_anions_and_any_foreign_ones_inside": {"top": ["1 F on 2 cations at 2.14 Å, -0.76 e", "1 O on 2 cations at 1.98 Å, -1.22 e", "1 O on 3 cations at 2.11 Å, -1.32 e", "1 OH on 2 cations at 2.19 Å, -0.69 e"], "bottom": ["1 F on 2 cations at 2.14 Å, -0.77 e", "1 O on 2 cations at 2.00 Å, -1.25 e", "1 O on 3 cations at 2.10 Å, -1.32 e", "1 OH on 2 cations at 2.17 Å, -0.67 e"]}, "cell_A": [[5.062, 0.0, 0.0], [0.0, 5.273, 0.0], [0.0, 0.0, 29.8]], "fractional_positions": {"F": "0.4675 0.5565 0.7654; 0.0045 0.9427 0.2361", "H": "0.6994 0.1943 0.7621; 0.6387 0.1786 0.2346", "O": "0.9707 0.4523 0.7564; 0.5732 0.0739 0.7492; 0.0640 0.9762 0.7081; 0.4953 0.6076 0.6815; 0.9903 0.5304 0.6713; 0.4314 0.1489 0.6568; 0.9261 0.0747 0.6150; 0.4793 0.7009 0.5941; 0.9852 0.6184 0.5841; 0.5377 0.2380 0.5664; 0.0397 0.1685 0.5250; 0.4875 0.7904 0.5057; 0.9814 0.7089 0.4961; 0.4285 0.3307 0.4769; 0.9296 0.2606 0.4356; 0.4832 0.8812 0.4175; 0.9894 0.7988 0.4076; 0.5422 0.4242 0.3870; 0.0370 0.3515 0.3454; 0.4843 0.9653 0.3299; 0.9772 0.8913 0.3202; 0.4125 0.5198 0.2946; 0.9045 0.4326 0.2560; 0.5038 0.0534 0.2424", "Zr": "0.7740 0.7265 0.7274; 0.2659 0.3112 0.7189; 0.2011 0.8382 0.6417; 0.6926 0.3939 0.6267; 0.7750 0.9220 0.5526; 0.2741 0.4859 0.5381; 0.1937 0.0140 0.4637; 0.6940 0.5763 0.4492; 0.7730 0.1038 0.3750; 0.2730 0.6668 0.3603; 0.1777 0.2065 0.2829; 0.7128 0.7491 0.2748"}}, "notes_on_the_results": {"doubts": ["This film has left the phase that it was cut from, so its values are those of what it became, and its energy for each area isn't that phase's surface energy. ", "The bare film leaves this phase, so the energy of the change from it includes that, and is only rough. "]}, "run_times": ["a crystal's r²SCAN+rVV10 relaxation in VASP, with steps from PET-MAD, 10 runs (12 to 24 atoms): 274 to 1,537 s each on 16 vCPUs (AMD EPYC, Intel Xeon).", "a search of the faces with the learned potential PET-MAD, 5 runs (36 to 40 atoms): 276 to 636 s each on 16 vCPUs (AMD EPYC, Intel Xeon).", "a film's r²SCAN+rVV10 relaxation in VASP, with steps from PET-MAD, 20 runs (36 to 40 atoms): 654 to 3,838 s each on 16 vCPUs (AMD EPYC, Intel Xeon).", "relaxations with the learned potential PET-MAD, 3 runs (36 to 40 atoms): 33 to 82 s each on 8 vCPUs (AMD EPYC).", "a film's single points in VASP, in r²SCAN+rVV10, r²SCAN, PBEsol and the LDA, with Bader's charges by critic2, 2 runs (36 to 40 atoms): 558 to 725 s each on 16 vCPUs (AMD EPYC).", "a film's r²SCAN+rVV10 single point in VASP, as a triplet (40 atoms): 1,396 s on 16 vCPUs (AMD EPYC).", "a film's one-shot HSE06 single point in VASP, after one in r²SCAN+rVV10, 2 runs (36 to 40 atoms): 393 to 404 s each on 16 vCPUs (AMD EPYC).", "a film's HSE06 single point in VASP, after one in r²SCAN+rVV10, 2 runs (36 to 40 atoms): 1,813 to 2,972 s each on 32 vCPUs (AMD EPYC).", "a crystal's single points in VASP, in r²SCAN+rVV10, r²SCAN, PBEsol and the LDA, with Bader's charges by critic2 (12 atoms): 222 s on 8 vCPUs (AMD EPYC).", "a crystal's one-shot HSE06 single point in VASP, after one in r²SCAN+rVV10, 3 runs (12 atoms): 152 to 197 s each on 8 vCPUs (AMD EPYC).", "a crystal's HSE06 single point in VASP, after one in r²SCAN+rVV10 (12 atoms): 718 s on 16 vCPUs (AMD EPYC).", "a crystal's single points in VASP, in r²SCAN+rVV10, r²SCAN, PBEsol and the LDA, with Bader's charges by critic2, 2 runs (12 atoms): 179 to 240 s each on 16 vCPUs (AMD EPYC).", "a crystal's HSE06 single point in VASP, after one in r²SCAN+rVV10, 2 runs (12 atoms): 1,148 to 1,197 s each on 32 vCPUs (AMD EPYC).", "a crystal's r²SCAN+rVV10 relaxation in VASP, with steps from PET-MAD, 2 runs (12 atoms): 330 to 446 s each on 8 vCPUs (Intel Xeon).", "a molecule's r²SCAN+rVV10 relaxation in VASP, and its single points in the other functionals (2 atoms): 496 s on 16 vCPUs (AMD EPYC)."]}